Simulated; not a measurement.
{"formula": "Y2O2(O2)", "space_group": "C2/m", "property": "electric field gradients and quadrupole couplings", "method": {"name": "r²SCAN", "program": "dft", "known_error": "In our tests on 74 crystals, 83 quadrupole couplings of various elements lay typically 10% from the measured ones, and within 25% four times in five, though small ones can be far off."}, "notes": ["The gradients are for atoms at rest. Vzz is the tensor's principal value of largest size. A coupling is the size of eQVzz/h, for the isotope's tabulated quadrupole moment Q (Stone, IAEA, INDC(NDS)-0833, 2021). A site's number counts its element's sites in the structure's order.", "The remaining notes are on the crystal's structure and ground state.", "The gap in r²SCAN is typically 20 to 30% too narrow, by our tests."], "structure": {"cell": {"a": 6.699, "b": 3.751, "c": 6.188, "beta": 96.78}, "sites": [["Y", "4i", 0.1875, 0, 0.2294], ["O", "4i", 0.1476, 0, 0.8546], ["O", "4i", 0.4104, 0, 0.5589]], "relaxed_in": "r²SCAN", "starting_structure": "a calculated one from the Open Quantum Materials Database"}, "values": {"sites": {"Y": {"Vzz_1e21_V_per_m2": 1.68, "asymmetry": 0.3}, "O1": {"Vzz_1e21_V_per_m2": -0.46, "asymmetry": 0.8, "Vzz_axis": "towards a neighbouring Y", "isotope": "17O", "quadrupole_coupling_size_MHz": 0.286, "highest_NQR_line_MHz": 0.078}, "O2": {"Vzz_1e21_V_per_m2": 29.3, "asymmetry": 0.04, "Vzz_axis": "towards a neighbouring O", "isotope": "17O", "quadrupole_coupling_size_MHz": 18.1, "highest_NQR_line_MHz": 5.43}}}, "ground_state": {"method": "r²SCAN", "program": "dft", "energy_above_hull_meV_per_atom": 1, "magnetic_order": "none"}, "notes_on_the_results": {"notes": ["By Löwdin's projections, O1's p orbital along the axis of Vzz holds 1.68 electrons, and the two across it 1.67 each on average; O2's p orbital along the axis of Vzz holds 1.05 electrons, and the two across it 1.81 each on average. These counts move charge from anions to cations, so they compare only between sites with like neighbours, and to about 0.03 electron. They can explain a change of tens of percent in a gradient, but no smaller one."]}, "run_times": {"this_property": ["r²SCAN single point with electric field gradients (6 atoms, 500 k-points): 3 s on 4 vCPUs (AMD EPYC).", "r²SCAN single point (6 atoms, 500 k-points): 12 s on 4 vCPUs (Intel Xeon).", "Together these used 60 vCPU-seconds."]}}